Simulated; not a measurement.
{"formula": "YRh6Ge4", "space_group": "P-6m2", "property": "relaxed structure and formation energy", "method": {"name": "r²SCAN", "program": "dft", "known_error": "On alloys and other crystals with few anions or none in our tests, it missed measured formation enthalpies by 0.05 eV per atom and volumes by 1.5% on average. Its competing phases and elements may have used any of our builds. Put on one zero, their energies agreed within 0.13 meV per atom in nine of ten, but about one magnetic run in fifty ended in another state."}, "notes": ["A learned potential took the relaxation's first steps, and DFT finished it. No distortion of lower symmetry was looked for, except any that an order of spins or orbitals brings, so the crystal may be unstable against one.", "The hull is built from a list of measured and predicted phases of these elements, in the same method. Most of those were relaxed by a learned potential and then loosely by DFT, which in a few left the potential's cell as it was.", "In our tests the cohesive energies of 22 transition metals missed by 0.4 eV per atom on average, and a compound carries its elements' errors in proportion.", "The states at the Fermi level are averaged over about 0.1 eV.", "A label such as Rh1 counts that element's sites, in the structure's order.", "The formation energy is relative to hcp Y (ferromagnetic in r²SCAN, unlike the real metal; the moments lower that metal by about 40 meV per Y atom), fcc Rh and diamond Ge.", "Our list of phases has no other structure of this formula, so none was compared."], "values": {"formation_energy_eV_per_atom": -0.78, "energy_above_hull_meV_per_atom": 0, "cohesive_energy_eV_per_atom": 5.53, "band_gap_eV": 0.0, "states_at_fermi_level_per_eV_per_atom": 0.35, "unenhanced_sommerfeld_coefficient_mJ_per_K2_per_mol_of_atoms": 0.83, "density_g_per_cm3": 9.8, "volume_Å3_per_atom": 15.36, "magnetic_order": "none", "dimensions_of_bonding": 3, "is_polar": false, "nearest_neighbours_Å": {"Rh–Ge": 2.45, "Y–Ge": 3.1}, "neighbours": {"Y": "6 Ge at 3.10 Å and 6 Rh at 3.12 Å", "Rh1": "5 Ge (1 at 2.48 and 4 at 2.54 Å) and 6 Rh (2 at 2.86 and 4 at 2.90 Å)", "Rh2": "4 Ge (2 at 2.45 and 2 at 2.53 Å), 6 Rh (2 at 2.88 and 4 at 2.90 Å) and 2 Y at 3.12 Å", "Ge1": "9 Rh (3 at 2.48 and 6 at 2.53 Å) [tricapped trigonal prism]", "Ge2": "6 Rh (2 at 2.45 and 4 at 2.54 Å), 2 Ge at 2.93 Å and 2 Y at 3.10 Å"}, "shortest_distances_of_other_pairs_Å": {"Y–Y": 3.82}, "lowest_mixture_of_other_formulas": [{"formula": "Y2Rh12Ge7", "space_group": "P-6", "share_of_atoms": 0.764, "formation_energy_eV_per_atom": -0.753, "structure_is_from": "Alexandria"}, {"formula": "RhGe", "space_group": "Pnma", "share_of_atoms": 0.145, "formation_energy_eV_per_atom": -0.558, "structure_is_from": "the Materials Project"}, {"formula": "YRh2Ge2", "space_group": "I4/mmm", "share_of_atoms": 0.091, "formation_energy_eV_per_atom": -0.955, "structure_is_from": "the Materials Project"}], "energy_above_that_mixture_meV_per_atom": -37}, "structure": {"cell": {"a": 7.15, "c": 3.816}, "sites": [["Y", "1a", 0, 0, 0], ["Rh", "3j", 0.5333, 0.4667, 0], ["Rh", "3k", 0.199, 0.801, 0.5], ["Ge", "1c", "1/3", "2/3", 0], ["Ge", "3k", 0.8031, 0.1969, 0.5]], "relaxed_in": "r²SCAN", "before_relaxation": {"source": "a calculated one, made by putting other elements into a structure from the Materials Project or the Crystallography Open Database and relaxing it with the learned potential PET-OMat", "space_group": "P-6m2", "cell": {"a": 7.2, "c": 3.86}, "sites": [["Y", "1a", 0, 0, 0], ["Rh", "3j", 0.5331, 0.4669, 0], ["Rh", "3k", 0.1987, 0.8013, 0.5], ["Ge", "1c", "1/3", "2/3", 0], ["Ge", "3k", 0.8029, 0.1971, 0.5]]}}, "notes_on_the_results": {"notes": ["The relaxed crystal is itself among the listed phases, one built by analogy with a form of HoRh₆Ge₄.", "No lower state came from starting with parallel spins."]}, "run_times": {"relaxation_and_ground_state": ["The learned potential PET-MAD, first guess at the structure, which DFT may not use (11 atoms): 23 s on 4 vCPUs (AMD EPYC).", "r²SCAN single point, 5 runs (11 atoms): from 11 s (225 k-points, light settings) to 25 s (637 k-points) on 4 vCPUs (AMD EPYC), summing to 92 s.", "r²SCAN relaxation (11 atoms, 270 k-points, 4 steps): 27 s on 4 vCPUs (AMD EPYC).", "r²SCAN single point with band energies (11 atoms, 360 k-points, bands at 128 k-points): 14 s on 16 vCPUs (AMD EPYC).", "Together these used 13 vCPU-minutes."]}}